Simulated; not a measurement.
{"formula": "VCuZn3", "space_group": "C2/m", "property": "magnetic ground state among collinear orders", "method": {"name": "r²SCAN", "program": "dft", "known_error": "On metals of V to Ni other than oxides and halides in our tests, it told rightly whether a magnet has a net moment or is an antiferromagnet in 82 of 96, made strong magnets' net moments 14% too large on average, and gave moments to 13 of 22 that have no magnetic order. Its competing phases and elements may have used any of our builds. Put on one zero, their energies agreed within 0.13 meV per atom in nine of ten, but about one magnetic run in fifty ended in another state."}, "notes": ["The moments are spins alone, and a site's is that within a sphere whose radius is about 0.4 of its atom's shortest bond.", "Plain r²SCAN's moments in the antiferromagnetic metals that we tested were about right where the measured ones are large, but 1 to 2 μB too high where those are about 2 μB or less. Plain r²SCAN also gives moments, small or large, to many metals that have no magnetic order."], "caution": "Some of these results are doubtful; see the notes after them.", "values": {"magnetic_order": "antiferromagnetic", "kind_of_order_is_decided_in_this_method": true, "net_moment_μB_per_formula_unit": 0.0, "site_moments_μB": {"V": [1.37, -1.37], "Cu": [0.04, -0.04]}, "list_of_orders": [{"order": "the ground state's order (spins opposed in all of the V–V pairs at 2.45 Å, none at 4.86 Å and none at 6.78 Å)", "energy_meV_per_magnetic_atom": -94}, {"order": "spins opposed in all of the V–V pairs at 2.45 Å, none at 4.86 Å and all at 6.78 Å", "energy_meV_per_magnetic_atom": -88}, {"order": "spins opposed in all of the V–V pairs at 2.45 Å, all at 4.86 Å and all at 6.78 Å", "energy_meV_per_magnetic_atom": -63}, {"order": "spins opposed in half of the V–V pairs at 2.45 Å, half at 4.86 Å and none at 6.78 Å", "energy_meV_per_magnetic_atom": -14.9}, {"order": "no moments", "energy_meV_per_magnetic_atom": 0}]}, "structure": {"cell": {"a": 15.318, "b": 3.126, "c": 5.726, "beta": 101.07}, "sites": [["V", "4i", 0.2054, 0, 0.3616], ["Cu", "4i", 0.4001, 0, 0.9522], ["Zn", "4i", 0.003, 0, 0.2366], ["Zn", "4i", 0.1957, 0, 0.858], ["Zn", "4i", 0.4015, 0, 0.4517]], "relaxed_in": "r²SCAN", "starting_structure": "a calculated one from the Alexandria database"}, "ground_state": {"method": "r²SCAN", "program": "dft", "energy_above_hull_meV_per_atom": 110}, "notes_on_the_results": {"notes": ["By their coarse meshes of k-points, the list's energies can be several meV off.", "Spins are opposed in all of the V–V pairs at 2.45 Å and in none at 3.13 Å. Only some starts reach its moments, and DFT often gives such a metal moments that the real one lacks, so this one's may not be real.", "This is the lowest state found from 22 collinear starts. The list's distances and energies, per V, are from rougher runs with fewer k-points, on one structure close to the final one. With the two compared states relaxed and with the full k-points, this state lies 63 meV per V below the state without moments."]}}